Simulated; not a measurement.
{"formula": "Mg3Ir2PtIn3", "space_group": "P-62m", "property": "relaxed structure and formation energy", "method": {"name": "r²SCAN", "program": "our DFT code", "known_error": "On alloys and other crystals with few anions or none in our tests, it missed measured formation enthalpies by 0.05 eV per atom and volumes by 1.5% on average. Its competing phases and elements may have used any of our builds. Put on one zero, their energies agreed within 0.13 meV per atom in nine of ten, but about one magnetic run in fifty ended in another state."}, "notes": ["A learned potential took the relaxation's first steps, and DFT finished it. No distortion of lower symmetry was looked for, except any that an order of spins or orbitals brings, so the crystal may be unstable against one.", "The values with spin–orbit coupling rest on a further run, with no atom moved. All the others leave it out. In our tests on six compounds, our DFT code and VASP differed by 0.01 eV per atom on average in the coupling's effect on the formation energy.", "The hull is built from a list of measured and predicted phases of these elements, in the same method. Most of those were relaxed by a learned potential and then loosely by DFT, which in a few left the potential's cell as it was.", "In our tests the cohesive energies of 22 transition metals missed by 0.4 eV per atom on average, and a compound carries its elements' errors in proportion.", "The states at the Fermi level are averaged over about 0.1 eV.", "The formation energy is relative to hcp Mg, fcc Ir, fcc Pt and tetragonal In.", "Our list of phases has no other structure of this formula, so none was compared."], "structure": {"cell": {"a": 7.597, "c": 3.185}, "sites": [["Mg", "3f", 0.2785, 0, 0], ["Ir", "2c", "1/3", "2/3", 0], ["Pt", "1b", 0, 0, 0.5], ["In", "3g", 0.6173, 0, 0.5]], "relaxed_in": "r²SCAN", "before_relaxation": {"source": "a calculated one from the Alexandria database", "space_group": "P-62m", "cell": {"a": 7.661, "c": 3.212}, "sites": [["Mg", "3f", 0.2792, 0, 0], ["Ir", "2c", "1/3", "2/3", 0], ["Pt", "1b", 0, 0, 0.5], ["In", "3g", 0.6175, 0, 0.5]]}}, "values": {"formation_energy_eV_per_atom": -0.424, "energy_above_hull_meV_per_atom": 82, "cohesive_energy_eV_per_atom": 4.01, "band_gap_eV": 0.0, "states_at_fermi_level_per_eV_per_atom": 0.42, "unenhanced_sommerfeld_coefficient_mJ_per_K2_per_mol_of_atoms": 0.99, "density_g_per_cm3": 10.4, "volume_Å3_per_atom": 17.69, "magnetic_order": "none", "formation_energy_with_spin_orbit_eV_per_atom": -0.404, "band_gap_with_spin_orbit_eV": 0.0, "states_at_fermi_level_with_spin_orbit_per_eV_per_atom": 0.43, "dimensions_of_bonding": 3, "is_polar": false, "nearest_neighbours_Å": {"Mg–Pt": 2.65, "Mg–Ir": 2.76, "Ir–In": 2.85}, "neighbours": {"Mg": "2 Pt at 2.65 Å, 2 Ir at 2.76 Å, 6 In (2 at 3.03 and 4 at 3.05 Å) and 2 Mg at 3.19 Å [anticuboctahedron]", "Ir": "3 Mg at 2.76 Å, 6 In at 2.85 Å and 2 Ir at 3.19 Å", "Pt": "6 Mg at 2.65 Å and 3 In at 2.91 Å", "In": "4 Ir at 2.85 Å, 1 Pt at 2.91 Å, 6 Mg (2 at 3.03 and 4 at 3.05 Å) and 2 In at 3.19 Å"}, "shortest_distances_of_other_pairs_Å": {"Pt–Pt": 3.19}, "lowest_mixture_of_other_formulas": [{"formula": "MgIrIn", "space_group": "P4_2/mmc", "share_of_atoms": 0.667, "formation_energy_eV_per_atom": -0.412, "structure_is_by_analogy": true}, {"formula": "Mg7Pt4In5", "space_group": "P-6m2", "share_of_atoms": 0.142, "formation_energy_eV_per_atom": -0.631, "structure_is_from": "our own calculations"}, {"formula": "MgPt3In5", "space_group": "C2/c", "share_of_atoms": 0.12, "formation_energy_eV_per_atom": -0.642, "structure_is_from": "Alexandria"}, {"formula": "MgPt", "space_group": "P4/mmm", "share_of_atoms": 0.071, "formation_energy_eV_per_atom": -0.912, "structure_is_by_analogy": true}], "energy_above_that_mixture_meV_per_atom": 82}, "notes_on_the_results": {"notes": ["No lower state came from starting with parallel or opposed spins."]}, "run_times": {"relaxation_and_ground_state": ["The learned potential PET-MAD, first guess at the structure, which DFT may not use (9 atoms): 16 s on 4 vCPUs (AMD EPYC).", "Our DFT code, r²SCAN single point, 11 runs: from 10 s (9 atoms, 300 k-points, light settings) to 38 s (18 atoms, 150 k-points, spin-polarised, light settings) on 4 vCPUs (AMD EPYC), summing to 3.8 min.", "Our DFT code, r²SCAN single point (18 atoms, 198 k-points, spin-polarised, light settings): 27 s on 16 vCPUs (AMD EPYC).", "Our DFT code, r²SCAN relaxation (9 atoms, 300 k-points, 4 steps): 27 s on 4 vCPUs (AMD EPYC).", "Our DFT code, r²SCAN single point with band energies (9 atoms, 324 k-points, bands at 152 k-points): 11 s on 16 vCPUs (AMD EPYC).", "Our DFT code, r²SCAN single point with density of states (9 atoms, 144 k-points, 1,152-point k-mesh for the density of states): 25 s on 4 vCPUs (AMD EPYC).", "Our DFT code, r²SCAN+SOC single point with density of states (9 atoms, 144 k-points, 1,152-point k-mesh for the density of states): 20 s on 16 vCPUs (AMD EPYC).", "Together these used 35 vCPU-minutes."]}}